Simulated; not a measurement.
{"formula": "Hf2ZrC3", "space_group": "P-3m1", "property": "band gap", "method": {"name": "HSE06, without phonons or spin–orbit coupling", "program": "dft", "known_error": "In our tests HSE06 closed several narrow gaps, of up to 0.3 eV, and an optical one of 0.75 eV. A zero can also be false where the real crystal has a lower symmetry."}, "structure": {"cell": {"a": 3.298, "c": 8.08}, "sites": [["Hf", "2d", "1/3", "2/3", 0.3346], ["Zr", "1a", 0, 0, 0], ["C", "1b", 0, 0, 0.5], ["C", "2d", "1/3", "2/3", 0.8301]], "relaxed_in": "r²SCAN", "starting_structure": "a calculated one from the Open Quantum Materials Database"}, "values": {"band_gap_eV": 0.0}, "ground_state": {"method": "r²SCAN", "program": "dft", "energy_above_hull_meV_per_atom": 3, "band_gap_eV": 0.0, "band_gap_with_spin_orbit_eV": 0.0, "magnetic_order": "none"}, "run_times": {"this_property": ["HSE06 single point with band energies (6 atoms, 243 k-points, bands at 3 k-points): 49 s on 16 vCPUs (AMD EPYC)."]}}